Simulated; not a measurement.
{"property": "capture of carriers at a defect's level", "host": "wurtzite AlN", "formula": "AlN", "space_group": "P6_3mc", "defect": "Hf on a site of Al next to Zn on a site of Al", "symbol": "Hf_Al–Zn_Al", "level": "(+1/0)", "series": ["Capture at the levels of Hf_Al–Zn_Al in wurtzite AlN", "Capture at the (+1/0) level of Hf_Al in wurtzite AlN, alone and with a neighbouring defect", "Capture at the (+1/0) level of Zn_Al in wurtzite AlN, alone and with a neighbouring defect"], "method": "Every value is calculated by DFT, and not measured, in our plane-wave PAW DFT code. Each is under its method's name: the screened hybrid HSE06; DD-r²SCAN, which is r²SCAN with a share of 1/ε∞ = 0.236 of unscreened exact exchange; the middle-range hybrid HISS; or plain r²SCAN, whose gap is too narrow. The cell has 160 sites, on r²SCAN's lattice, with one mean-value k-point and smooth cutoffs centred on 480 eV (HSE06 and HISS) and 510 eV (DD-r²SCAN and r²SCAN). Each charge's start came from a search of many sites, shapes and spins in r²SCAN and HSE06, on an earlier build. HSE06 relaxed those starts. To find two states that a downhill path joins, one charge's structure is then given the other charge and relaxed. Each method relaxed both states at those spins, and followed each along the line through the minima, with closed shells kept unpolarised. Lower electronic states were searched for at both minima's structures, and not at the other points. The points take a looser SCF tolerance than the default, which moved a test's energy by under 0.2 meV. Where the carrier leaves its orbital on the defect, the difference of the two curves is extended as a straight line. Levels have Kumagai and Oba's correction (Phys. Rev. B 89, 195205), and count from that method's own band edges. The ions beyond the cell are added, as a second vibration that a point charge displaces, to the relaxation energies, Huang–Rhys factors, light, barriers and cross-sections. Cross-sections follow Alkauskas, Yan and Van de Walle (Phys. Rev. B 90, 075202), on each method's anharmonic curves. All take HSE06's electron–phonon coupling with the bands within 26 meV of the edge, uncorrected for the cell's charge, and a point charge's Sommerfeld factor at HSE06's harmonic mean mass. That analysis is by our own code. There is no spin–orbit coupling, dispersion term, vibrational entropy or narrowing of the gap by vibrations.", "lab_check": {"result": "This kind missed most of the marks that were set before it was compared with measurements. Only its levels passed. The figures are HSE06's, mostly for Si, Ge and GaN, and no gate oxide or silicon nitride was checked.", "levels": "Passed in HSE06 and DD-r²SCAN, and missed in the other two. 55 of 57 were found, and missed by 0.13 eV on average (10% of the gap), and by up to 0.67. DD-r²SCAN's missed by 0.13, HISS's by 0.18 and r²SCAN's by 0.28. Differences within a host missed by 0.14 eV, which is 90% of their mean size, though those over 0.2 eV had the right sign in 93% of pairs. The only three in oxides (Ga₂O₃ and ZnO) were all about 0.4 eV too shallow (34 to 71% of their depth). HSE06's gaps of GaN and AlN are 8% too narrow, and the other hybrids' 5 to 16% too wide. Oxides' gaps may be further off.", "relaxation_energies": "Missed. 20 were too large by 0.17 eV on average (53% of the measured mean), as an offset and not a factor, and the other hybrids' were larger still. In GaN about 0.07 eV of that comes from how the measured ones are defined. Changes within a host were good to 28%, and those over 0.1 eV had the right sign in 96% of pairs. Ten phonon energies were 37% too low, largely as they leave out the ions beyond the cell.", "light": "Missed. All 16 energies were too low, by 0.45 eV on average (17%; DD-r²SCAN's missed by 12% and HISS's by 11%) and by up to 1.3 in ZnO, though changes over 0.2 eV within a host all had the right sign. Ten widths in GaN were within 11% on average, but their order was unreliable.", "cross_sections": "Missed badly. 30 of 44 got a value. The 16 that release under three times their relaxation energy were off by a median factor of 10, and by up to 10⁵. The other 14 were off by a median factor of about 6,000, and by up to 10¹⁰ or more, nearly all too low, as were all 7 at attractive centres.", "barriers": "Missed. The cross-sections' own had a value for only 11, which missed by 0.02 eV on average, or as much as their size. Of the 16 classical barriers on the curves, 8 were under 0.1 eV, and the rest were 0.12 to 2.3 eV. So a high barrier or a small cross-section here doesn't show that the real capture is slow."}, "known_error": "A random sample, of 69 levels of 25 defects, was repeated in HSE06 in a cell about twice as large, at one k-point. In gaps over 2 eV the levels moved by 0.3% of the gap on average, the relaxation energies by 1.5% of their mean and the barriers by 5% of theirs. In narrower gaps those were 1.3%, 7% and 27%, the last mostly in a few cases. Cross-sections typically moved under twofold, but at worst by over 10⁵ (in Ge). By the later, fuller set of those repeats, about one in nine distances between the minima, and one in seven Huang–Rhys factors, moved by 10% or more. Searching 26 crossings in all coordinates changed their barriers by about 20% of their mean, and lowered 5 by over 0.1 eV. In a small cell, VASP's HSE06 repeated 172 sums of the two relaxation energies to 0.3% of their mean in the wider gaps, and to 0.5% in the narrower. In one more it ended in another electronic state, and was 55% higher. A barrier that rests on an extended curve is rough. Searching 61 defects again, with three times the random moves, found a lower state at 7 of their 183 stable charges (4%).", "definitions": "Q is the mass-weighted distance along the straight line from the higher charge's minimum (x = 0) to the lower's (x = 1). A charge's relaxation energy is its energy at the other's structure above its own minimum. Its phonon energy is from the cell's curvature along Q about that minimum, and its Huang–Rhys factor counts the phonons in its relaxation. A barrier on the curves is the least classical energy at which the two states meet, with the carrier at its band's edge. Tunnelling or a crossing off the line can make a real activation energy far lower, and a repulsive centre's field adds to it. Marcus's is (released − λ)²/4λ, for the mean relaxation energy λ, where the two are within twofold. A capture is inverted if it releases more than the final charge's relaxation energy. Light's energies are vertical ones, between the level and that band's edge. They're given where they lie in the gap and both charges keep the carrier on the defect, and don't show that it glows. A width is at half height, for a Gaussian. It takes one vibration along the line for all those in the cell, and so is narrower than they would give wherever soft and stiff ones both take part. A cross-section is for direct capture by many phonons alone, into one final structure, and is the coefficient over √(3kT/m), with the density-of-states mass. It leaves out capture through excited or hydrogen-like states, other vibrations, Auger capture and light, so a real one can be far larger. The carrier is taken to be in its band, though many oxides trap holes by themselves. A host's atom between the sites, with an empty site beside it, has sometimes just swung aside by about 1 Å, with its bonds whole. A small v is a vacancy.", "band_gap_eV": {"HSE06": 5.59, "DD-r²SCAN": 6.65, "HISS": 6.62, "r²SCAN": 4.91}, "level_above_valence_band_eV": {"HSE06": 0.4, "DD-r²SCAN": 0.9, "HISS": 0.79, "r²SCAN": 0.07}, "distance_between_the_minima_u½Å": {"HSE06": 1.46, "DD-r²SCAN": 1.68, "HISS": 1.9, "r²SCAN": 1.02}, "longest_move_of_an_atom_Å": {"HSE06": 0.14, "DD-r²SCAN": 0.17, "HISS": 0.2, "r²SCAN": 0.09}, "part_of_each_relaxation_energy_from_ions_beyond_the_cell_eV": 0.2, "states": [{"charge": 1, "net_spin_μB": 1, "structure_in_HSE06": "One Zn lies on a 4-fold site of Al, with 4 N at 1.96 to 2.19 Å. One Hf lies on a 4-fold site of Al, with 5 N at 2.02 to 2.94 Å. Those two atoms are 3.07 Å apart.", "relaxation_is_a_rough_one_from_an_extended_curve_in": "r²SCAN", "relaxation_energy_eV": {"HSE06": 0.56, "DD-r²SCAN": 0.67, "HISS": 0.77, "r²SCAN": 0.4}, "phonon_energy_meV": {"HSE06": 38, "DD-r²SCAN": 38, "HISS": 36, "r²SCAN": 41}, "Huang_Rhys_factor": {"HSE06": 11.0, "DD-r²SCAN": 14.0, "HISS": 18.0, "r²SCAN": 6.6}}, {"charge": 0, "net_spin_μB": 0, "structure_in_HSE06": "One Zn lies on a 4-fold site of Al, with 4 N at 2.01 to 2.06 Å. One Hf lies on a 4-fold site of Al, with 4 N at 2.00 to 2.03 Å. Those two atoms are 3.17 Å apart.", "relaxation_energy_eV": {"HSE06": 0.73, "DD-r²SCAN": 0.87, "HISS": 0.98, "r²SCAN": 0.5}, "phonon_energy_meV": {"HSE06": 48, "DD-r²SCAN": 47, "HISS": 46, "r²SCAN": 50}, "Huang_Rhys_factor": {"HSE06": 13.0, "DD-r²SCAN": 16.0, "HISS": 19.0, "r²SCAN": 7.8}}], "electron_capture": {"reaction": "Hf_Al–Zn_Al(+1) + e⁻ → Hf_Al–Zn_Al(0)", "centre": "attractive", "energy_released_eV": {"HSE06": 5.19, "DD-r²SCAN": 5.75, "HISS": 5.83, "r²SCAN": 4.84}, "barrier_on_the_curves_eV": {"HSE06": "over 2.5", "DD-r²SCAN": "over 2.5", "HISS": "over 2.5", "r²SCAN": "over 2.5"}, "Marcus's_barrier_eV": {"HSE06": "over 2.5", "DD-r²SCAN": "over 2.5", "HISS": "over 2.5", "r²SCAN": "over 2.5"}, "emitted_light_eV": {"HSE06": 4.46, "DD-r²SCAN": 4.89, "HISS": 4.85, "r²SCAN": 4.33}, "its_width_at_0_K_eV": {"HSE06": 0.52, "DD-r²SCAN": 0.55, "HISS": 0.56, "r²SCAN": 0.47}, "absorbed_light_that_frees_the_carrier_eV": {"DD-r²SCAN": 6.42, "HISS": 6.6}, "doubts_on_the_cross_section": "In HSE06 the capture releases over three times its relaxation energy, where one vibration gives far too little, and other routes usually take over. An attractive centre often captures much faster through its hydrogen-like states.", "direct_multiphonon_cross_section_at_300_K_cm²": {"HSE06": "under 1e-24", "DD-r²SCAN": "under 1e-24", "HISS": "under 1e-24", "r²SCAN": "under 1e-24"}, "in_HSE06": {"coupling_eV_per_u½Å": 0.011, "coupling_taken_at": "Hf_Al–Zn_Al(0)", "Sommerfeld_factor_at_300_K": 11.0}}, "hole_capture": {"reaction": "Hf_Al–Zn_Al(0) + h⁺ → Hf_Al–Zn_Al(+1)", "centre": "neutral", "energy_released_eV": {"HSE06": 0.4, "DD-r²SCAN": 0.9, "HISS": 0.79, "r²SCAN": 0.07}, "barrier_rests_on_an_extended_curve_in": "DD-r²SCAN", "barrier_on_the_curves_eV": {"HSE06": 0.01, "DD-r²SCAN": 0.03, "HISS": 0.0, "r²SCAN": 0.08}, "Marcus's_barrier_eV": {"HSE06": 0.02, "DD-r²SCAN": 0.01, "HISS": 0.0, "r²SCAN": 0.08}, "emitted_light_eV": {"DD-r²SCAN": 0.22}, "absorbed_light_that_frees_the_carrier_eV": {"HSE06": 1.13, "DD-r²SCAN": 1.76, "HISS": 1.77, "r²SCAN": 0.57}, "doubts_on_the_cross_section": "A value over 2.7e-14 cm² passes what s-wave scattering allows at 300 K, so it only shows that the capture is very fast.", "direct_multiphonon_cross_section_at_300_K_cm²": {"HSE06": 4.8e-14, "DD-r²SCAN": 5.2e-14, "HISS": 1.1e-13, "r²SCAN": 3e-15}, "its_range_among_the_hybrids_in_decades": 0.4, "in_HSE06": {"coupling_eV_per_u½Å": 0.096, "coupling_taken_at": "Hf_Al–Zn_Al(+1)", "Sommerfeld_factor_at_300_K": 1.0, "coefficient_at_300_K_cm³_per_s": 4.5e-07, "cross_section_cm²": {"150 K": 7.3e-14, "450 K": 3.6e-14}, "its_activation_energy_near_300_K_eV": -0.02}}, "agreement_between_methods": {"the_level_lies": {"in the gap's lower half": "HSE06, DD-r²SCAN, HISS and r²SCAN"}, "the_lower_barrier_on_the_curves_is": {"the hole's": "HSE06, DD-r²SCAN, HISS and r²SCAN"}, "the_electron's_capture_is": {"inverted": "HSE06, DD-r²SCAN, HISS and r²SCAN"}, "the_hole's_capture_is": {"not inverted": "HSE06 and r²SCAN", "inverted": "DD-r²SCAN and HISS"}, "range_of_λ_among_the_hybrids_as_percent_of_its_mean": 30}, "atoms_in_HSE06": {"orbital_that_takes_the_carrier": "By Löwdin's projections at x = 0.5 and one k-point, which can make like atoms differ, it has 49% on N7 (mostly p), 7% on N1 (mostly p), 6% on N2 (mostly p) and 6% on Zn1 (mostly d), and 4% on the half of the atoms that is furthest from the defect.", "bonds_and_near_distances_that_change_most_Å_from_+1_to_0": ["N7–Zn1 2.186 → 2.006", "N3–Zn1 2.001 → 2.062", "Al3–N7 1.905 → 1.847", "Al1–N7 1.904 → 1.848", "Al2–N7 1.903 → 1.849", "N2–Zn1 1.958 → 2.009"], "columns": "atom | place at x = 0, in Å from the defect's middle | move to x = 1, in Å | moments at x = 0 and 1, in μB | Bader charges likewise", "nearest_atoms": ["Zn1 | -0.80 -0.46 1.23 | 0.00 0.00 0.14 | 0.07 0.00 | 1.11 1.10", "Hf1 | 0.80 0.46 -1.23 | -0.02 -0.01 0.01 | 0.01 0.00 | 2.38 2.37", "N1 | -2.41 0.52 0.72 | 0.00 0.00 -0.03 | 0.05 0.00 | -2.26 -2.32", "N2 | -0.76 -2.35 0.72 | 0.00 0.00 -0.03 | 0.05 0.00 | -2.26 -2.32", "N3 | 0.89 0.52 0.79 | 0.02 0.01 -0.03 | 0.03 0.00 | -2.07 -2.10", "N4 | 2.48 -0.51 -1.80 | -0.01 0.00 -0.01 | 0.00 0.00 | -2.27 -2.28", "N5 | 0.80 2.41 -1.80 | 0.00 -0.01 -0.01 | 0.00 0.00 | -2.28 -2.28", "N6 | -0.89 -0.52 -1.78 | -0.01 -0.01 -0.03 | 0.01 0.00 | -2.27 -2.28", "N7 | -0.76 -0.44 3.41 | 0.01 0.00 -0.04 | 0.53 0.00 | -1.87 -2.32", "Al1 | -0.76 -2.30 3.82 | 0.00 0.07 0.01 | 0.02 0.00 | 2.48 2.48", "Al2 | -2.37 0.50 3.82 | 0.06 -0.03 0.01 | 0.02 0.00 | 2.48 2.48", "Al3 | 0.85 0.49 3.82 | -0.06 -0.03 0.01 | 0.02 0.00 | 2.48 2.49", "N8 | 0.80 0.46 5.71 | 0.01 0.01 0.02 | 0.04 0.00 | -2.45 -2.48"]}, "curves_in_HSE06": {"columns": "x | Q in u½Å | the cell's energy in eV above its own minimum, of Hf_Al–Zn_Al(+1) | of Hf_Al–Zn_Al(0). Brackets mark a point that the curve leaves out, as one charge's electrons are changing their state there or before it, and a dash one that wasn't obtained.", "points": ["-2.67 | -3.88 | 2.591 | 5.962", "-1.94 | -2.83 | 1.394 | 4.015", "-1.27 | -1.84 | 0.598 | 2.486", "-0.61 | -0.89 | 0.141 | 1.317", "0.00 | 0.00 | 0.000 | 0.529", "0.25 | 0.36 | 0.023 | 0.303", "0.50 | 0.73 | 0.092 | 0.138", "0.75 | 1.09 | 0.206 | 0.035", "1.00 | 1.46 | 0.359 | 0.000", "1.50 | 2.19 | (0.690) | 0.152", "1.99 | 2.90 | – | 0.620", "2.46 | 3.58 | – | 1.425", "2.92 | 4.26 | – | 2.633"]}, "host_crystal": {"primitive_cell_Å": ["3.1071 0.0000 0.0000", "-1.5536 2.6908 0.0000", "0.0000 0.0000 4.9789"], "supercell_matrix": [[-4, 0, 0], [1, -2, 2], [2, 5, 0]], "nearest_image_Å": 12.4, "means_over_directions_in_r²SCAN": {"optical_permittivity": 4.24, "static_permittivity": 8.23, "mean_longitudinal_optical_phonon_meV": 113}, "masses_of_one_band_and_valley_in_HSE06": {"electron": {"density_of_states": 0.3, "harmonic_mean": 0.3}, "hole": {"density_of_states": 1.6, "harmonic_mean": 0.64}}}, "run_times": ["HSE06 relaxation and search for lower electronic states in our DFT code, 3 runs (160 atoms): 19 to 23 s each on one H100.", "HSE06 in our DFT code: both charges' relaxations, the points of both curves, and the searches for lower electronic states (160 atoms): 113 s on one H100.", "HSE06 relaxation of the perfect supercell, and band edges in the primitive cell, in our DFT code (160 atoms): 16 s on one H200.", "HSE06 electron–phonon couplings with the band edges in our DFT code (160 atoms): 82 s on one H100.", "DD-r²SCAN in our DFT code: both charges' relaxations, the points of both curves, and the searches for lower electronic states (160 atoms): 145 s on one H100.", "DD-r²SCAN relaxation of the perfect supercell, and band edges in the primitive cell, in our DFT code (160 atoms): 17 s on one H200.", "HISS in our DFT code: both charges' relaxations, the points of both curves, and the searches for lower electronic states (160 atoms): 197 s on one H100.", "HISS relaxation of the perfect supercell, and band edges in the primitive cell, in our DFT code (160 atoms): 34 s on one H200.", "r²SCAN in our DFT code: both charges' relaxations, the points of both curves, and the searches for lower electronic states (160 atoms): 385 s on 32 vCPUs (Intel Xeon 6975P-C).", "r²SCAN relaxation of the perfect supercell, and band edges in the primitive cell, in our DFT code (160 atoms): 12 s on one H200."]}